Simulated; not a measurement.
{"formula": "HfSnAs2", "space_group": "P-6m2", "property": "Mössbauer parameters", "of": {"nucleus": "119Sn"}, "method": {"name": "r²SCAN", "program": "dft", "known_error": "In our tests its isomer shifts missed 27 measured ones by 0.12 mm/s on average, and its splittings were typically a quarter off, and too large for tin(II)."}, "notes": ["The parameters are for atoms at rest. Velocities are for the γ ray of 23.87 keV. The splitting has the sign of eQVzz, for the excited level's tabulated quadrupole moment Q of −132 mb (Stone, IAEA, INDC(NDS)-0833, 2021).", "The isomer shift is against CaSnO₃ or SnO₂, from the density at the nucleus by a straight line that is fitted to the measured shifts of 27 sites. How well it ranks similar crystals hasn't been tested.", "Spin–orbit coupling is left out, which can move the gradients at and beside Hf and Sn. In our tests it moved some heavy elements' by next to nothing, and Bi's in Bi₂Se₃ by over half.", "The remaining notes are on the crystal's structure and ground state.", "r²SCAN puts grey tin, the reference for Sn, about 0.1 eV per atom too far below white tin, the metal (against the real difference in Mehl et al., arXiv:2010.07168). So a metal's formation energy can be about 0.1 eV too high for each Sn atom, as our fit to measured intermetallics also finds, with a wide scatter. That changes its energy above the hull only where elemental Sn is a competing phase."], "structure": {"cell": {"a": 3.877, "c": 14.197}, "sites": [["Hf", "2g", 0, 0, 0.3827], ["Sn", "2h", "1/3", "2/3", 0.1244], ["As", "1a", 0, 0, 0], ["As", "1d", "1/3", "2/3", 0.5], ["As", "2i", "2/3", "1/3", 0.2788]], "relaxed_in": "r²SCAN", "starting_structure": "a calculated one from the Open Quantum Materials Database"}, "values": {"sites": {"Sn": {"isomer_shift_mm_per_s": 3.27, "quadrupole_splitting_mm_per_s": 0.14, "Vzz_1e21_V_per_m2": -1.74, "asymmetry": 0, "Vzz_axis": "along c"}}}, "ground_state": {"method": "r²SCAN", "program": "dft", "energy_above_hull_meV_per_atom": 88, "magnetic_order": "none"}, "notes_on_the_results": {"notes": ["By Löwdin's projections, Sn's valence shell holds 1.77 s and 1.88 p electrons, of which the p orbital along the axis of Vzz holds 0.63 electrons, and the two across it 0.62 each on average. These counts move charge from anions to cations, so they compare only between sites with like neighbours, and to about 0.03 electron. In our tests an imbalance of under 0.2 electron followed the gradient poorly. In a few test crystals an s electron was worth about +3.6 mm/s of shift, and a p electron −0.4."]}, "run_times": {"this_property": ["r²SCAN single point with electric field gradients (8 atoms, 2,646 k-points): 19 s on 16 vCPUs (AMD EPYC).", "r²SCAN single point with electric field gradients (8 atoms, 1,280 k-points): 40 s on 4 vCPUs (AMD EPYC).", "r²SCAN single point (8 atoms, 676 k-points): 42 s on 4 vCPUs (AMD EPYC).", "Together these used 11 vCPU-minutes."]}}